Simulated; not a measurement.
{"material": "amorphous SiO₂/largely crystalline HfO₂ with an oxide layer of Li, at 10.9×10¹⁴ cations/cm²", "family": "thinner and thicker dipole layers between amorphous silica and largely crystalline hafnia", "design": {"dopant": "Li", "codopant": null, "share": 50, "cations": 12}, "added_cations_1e14_per_cm2": {"Li": 10.88}, "method": "Learned potentials made this structure. NEP89 quenched the two films, and PET-MAD relaxed them, and then, with every mass set to 25 u, melted the middle of the stack at 5000 K, held it at 3200 K for 4.5 ps, cooled it to 1400 K in 9 ps and then to 100 K, and relaxed it. r²SCAN at 500 eV (PAW, Γ point, dipole correction) then relaxed it for up to 12 steps, towards 0.12 eV/Å. Atoms tagged 0 stayed where the potentials put them, and those tagged 2 moved as one body. The undoped stacks' and crystalline oxides' values were calculated beforehand in the DFT code, with the same PAW files. A threshold shift is the vacuum step of a blank, which is the same stack with a layer of HfO₂, less this stack's. The blank's layer has as many cations as this one. What HSE06 adds to the blank is taken from a blank with eight. No cell was tested for whether bonds still join the silica to the hafnia.", "check_against_measurements": "At this dose the method failed its check. With La, Al and Y, mean shifts from the blank were 0.37 V off, where predicting no shift gives 0.29, though the three came out in the measured order. From the stack with no layer, which wasn't the check's zero, they were 0.20 V off. The measured values were interpolated or scaled from other doses, and the other elements and quantities are unchecked at this one. No measured shift was compared for Li.", "limits": "There is no silicon channel, gate metal or fixed charge, and the layer was put at the interface by hand. The potentials have no explicit long-range electrostatics. PET-MAD's energies favour large dipoles more than r²SCAN's do, so it probably exaggerates differences between layers. The slab's free faces can set its gap. The melt's height is fixed by an assumed volume for each oxide, which the added thickness mostly repeats.", "note": "This is one small glass. Its step scatters from glass to glass by 0.6 to 1.2 V, depending on the layer, so only the mean of many is a prediction. A state's shares are as the DFT code divides it among the atoms, and another division would give other shares.", "zero_of_the_shifts": "The blank only adds HfO₂ to HfO₂, which should shift nothing, yet its vacuum step lies 0.41 ± 0.05 V from that of the stack with no layer, for an unknown cause. So the zero of these shifts is unsure by about that much, and those from the blank were mostly more negative than the measured ones.", "threshold_shift_of_all_cells_V": {"mean": -1.073, "standard_error": 0.085, "cells": 125, "mean_from_the_stack_with_no_layer": -0.671}, "r2SCAN": {"vacuum_step_hafnia_less_silica_eV": -0.62, "slab_gap_eV": 4.242, "highest_filled_state_shares": {"O": 0.96, "Si": 0.0, "Hf": 0.04, "Li": 0.0}, "lowest_empty_state_shares": {"O": 0.38, "Si": 0.03, "Hf": 0.56, "Li": 0.03}, "threshold_shift_V": -0.124, "largest_force_left_eV_per_angstrom": 0.101, "dopants": {"Li": {"effective_coordination_number": 2.76, "oxygen_bond_angstrom": 1.93, "share_of_its_oxygens_on_Si": 0.52, "share_of_its_oxygens_on_Hf": 0.72}}, "Si_O_Si_bridges": 38, "oxygens_on_one_Si": 20, "O_O_bonds": 0}, "structure_from_the_learned_potentials": {"cell_angstrom": [10.5, 10.5, 28.0], "elements": "O O O Si O Si O Si O O O Si Si O Si O Si O O Si O O O Si Si O O O Si Si O Si O Si O Si O Si O Si O O Si O Si O O O O Si O O O O O O O O O O Si O Si O Si O O O O O Si O Hf Hf O Hf O O O O O O Hf O Hf Hf O Hf O Hf O O O O O Hf Hf Hf O O Hf O Hf O O O O Hf Hf O O O Hf O O O Hf O O Hf O O O Hf O O O O O O Hf O Hf O O O Hf O O Hf O O Hf O Li O Li Li Li O Li Li O O Li O Li Li Li Li Li O", "tags": "111010011010001111101001000000111001010101100100101101010011110010001110222112122122121111221112111212121121212122121122212221212111212212121221111111111111111111", "positions_angstrom": [[2.361, 5.436, 9.883], [4.468, 4.913, 12.524], [4.29, 0.677, 9.962], [3.048, 6.274, 8.63], [5.436, 5.668, 10.082], [3.704, 4.766, 6.165], [3.866, 1.414, 7.676], [3.957, 0.847, 13.345], [0.742, 9.398, 13.264], [5.513, 8.206, 5.55], [7.355, 6.268, 12.058], [8.765, 9.824, 6.483], [5.03, 0.634, 8.492], [2.208, 0.648, 5.727], [1.787, 9.474, 12.01], [4.69, 9.619, 15.628], [5.637, 7.041, 9.186], [7.952, 8.729, 12.216], [0.345, 2.471, 13.272], [8.962, 6.721, 6.674], [3.353, 1.53, 14.699], [8.94, 5.704, 7.954], [10.147, 10.12, 5.639], [8.188, 8.72, 13.822], [7.987, 1.631, 8.47], [7.657, 6.452, 5.704], [0.04, 3.918, 9.111], [5.44, 9.821, 7.601], [5.764, 9.775, 5.994], [8.961, 4.293, 8.751], [3.276, 9.862, 13.005], [2.494, 7.785, 17.662], [2.134, 2.663, 9.975], [3.611, 1.467, 6.075], [2.461, 5.691, 5.562], [5.226, 4.454, 11.155], [8.666, 0.412, 7.673], [0.146, 3.999, 12.956], [1.766, 6.825, 7.809], [3.533, 2.027, 10.566], [6.324, 6.992, 7.748], [8.34, 4.729, 10.16], [4.745, 4.905, 14.156], [6.371, 1.542, 8.543], [6.106, 6.777, 6.142], [5.318, 7.972, 12.265], [8.414, 3.063, 7.821], [5.112, 5.533, 5.739], [2.013, 8.144, 11.169], [1.471, 6.856, 6.2], [6.604, 7.982, 10.062], [8.502, 1.648, 9.993], [4.819, 0.511, 5.399], [3.376, 4.412, 14.945], [8.879, 8.308, 7.079], [5.56, 0.644, 13.552], [3.632, 4.993, 7.786], [3.628, 3.132, 5.753], [9.28, 7.75, 14.487], [3.54, 1.854, 12.164], [6.783, 7.747, 11.656], [5.164, 6.376, 14.665], [1.202, 9.896, 6.145], [1.726, 8.403, 5.666], [7.937, 4.809, 11.698], [1.096, 9.805, 7.75], [4.09, 7.516, 8.829], [7.354, 10.024, 5.666], [6.636, 3.8, 11.722], [4.565, 3.265, 10.322], [1.341, 4.118, 10.059], [10.402, 6.494, 5.932], [3.941, 9.393, 22.167], [9.198, 9.388, 22.18], [5.088, 0.64, 22.601], [10.367, 0.97, 17.342], [0.324, 5.721, 16.469], [0.162, 2.388, 20.783], [0.91, 0.398, 15.646], [5.414, 5.892, 20.782], [5.084, 4.143, 22.597], [8.88, 0.592, 18.755], [3.937, 5.889, 22.167], [7.944, 2.388, 20.596], [5.021, 10.103, 17.77], [1.279, 0.64, 21.065], [6.184, 1.651, 16.426], [6.626, 0.03, 15.202], [9.022, 4.349, 12.776], [7.699, 5.795, 18.398], [0.165, 9.39, 20.784], [7.939, 5.892, 20.596], [8.846, 2.348, 16.863], [3.929, 3.611, 17.653], [5.74, 3.764, 14.746], [1.274, 7.639, 21.061], [4.454, 2.675, 16.04], [2.395, 2.477, 18.416], [2.901, 6.265, 17.225], [2.648, 0.645, 22.54], [0.249, 9.123, 15.201], [10.341, 7.634, 22.595], [0.309, 5.85, 18.435], [5.084, 7.64, 22.598], [9.261, 7.241, 18.449], [6.249, 0.726, 18.974], [7.902, 0.64, 22.558], [4.476, 8.214, 14.019], [3.938, 2.389, 22.169], [1.224, 0.836, 18.847], [2.687, 5.886, 20.578], [8.491, 10.233, 14.386], [1.275, 4.138, 21.062], [2.693, 9.401, 20.58], [3.69, 1.062, 17.369], [5.419, 9.393, 20.788], [7.601, 2.192, 18.447], [1.769, 8.255, 16.231], [2.644, 4.141, 22.536], [9.196, 2.386, 22.179], [0.159, 5.887, 20.779], [6.782, 7.647, 18.908], [7.899, 7.641, 22.553], [6.529, 4.141, 21.078], [10.341, 4.137, 22.597], [1.129, 2.626, 16.883], [2.691, 2.388, 20.579], [9.32, 4.562, 18.496], [2.645, 7.642, 22.53], [7.662, 5.643, 16.422], [8.32, 9.077, 18.466], [9.704, 9.495, 16.946], [9.193, 5.886, 22.178], [3.766, 8.648, 18.087], [7.898, 4.139, 22.552], [7.948, 9.398, 20.597], [2.018, 5.9, 15.33], [10.345, 0.637, 22.6], [1.537, 4.264, 18.991], [6.533, 0.641, 21.082], [6.909, 9.574, 17.022], [5.418, 2.39, 20.789], [6.528, 7.641, 21.079], [6.699, 8.486, 14.488], [1.57, 8.706, 9.228], [0.862, 4.476, 11.557], [2.107, 6.503, 11.981], [3.482, 5.24, 18.758], [1.33, 2.023, 14.804], [0.728, 5.043, 14.038], [7.143, 1.918, 11.123], [9.261, 6.148, 15.48], [6.709, 4.023, 18.877], [2.763, 7.16, 13.967], [6.632, 6.924, 15.656], [1.422, 0.197, 11.029], [7.375, 3.936, 15.678], [2.804, 0.105, 15.917], [0.074, 1.114, 12.003], [10.101, 3.78, 16.828], [0.922, 0.627, 9.145], [1.403, 7.616, 18.857]]}, "structure_after_r2SCAN": {"cell_angstrom": [10.5, 10.5, 28.0], "elements": "O O O Si O Si O Si O O O Si Si O Si O Si O O Si O O O Si Si O O O Si Si O Si O Si O Si O Si O Si O O Si O Si O O O O Si O O O O O O O O O O Si O Si O Si O O O O O Si O Hf Hf O Hf O O O O O O Hf O Hf Hf O Hf O Hf O O O O O Hf Hf Hf O O Hf O Hf O O O O Hf Hf O O O Hf O O O Hf O O Hf O O O Hf O O O O O O Hf O Hf O O O Hf O O Hf O O Hf O Li O Li Li Li O Li Li O O Li O Li Li Li Li Li O", "tags": "111010011010001111101001000000111001010101100100101101010011110010001110222112122122121111221112111212121121212122121122212221212111212212121221111111111111111111", "positions_angstrom": [[2.349, 5.447, 9.88], [4.33, 4.926, 12.456], [4.278, 0.678, 9.952], [3.048, 6.274, 8.63], [5.416, 5.676, 10.058], [3.704, 4.766, 6.165], [3.866, 1.414, 7.676], [3.726, 0.906, 13.281], [0.51, 9.434, 13.189], [5.513, 8.206, 5.55], [7.285, 6.365, 12.005], [8.765, 9.824, 6.483], [5.03, 0.634, 8.492], [2.208, 0.648, 5.727], [1.582, 9.508, 11.954], [4.424, 9.681, 15.526], [5.622, 7.046, 9.17], [7.765, 8.865, 12.16], [0.141, 2.484, 13.263], [8.962, 6.721, 6.674], [3.095, 1.598, 14.614], [8.94, 5.704, 7.954], [10.147, 10.12, 5.639], [7.958, 8.834, 13.764], [7.987, 1.631, 8.47], [7.657, 6.452, 5.704], [0.04, 3.918, 9.111], [5.44, 9.821, 7.601], [5.764, 9.775, 5.994], [8.961, 4.293, 8.751], [3.058, 9.917, 12.937], [2.178, 7.799, 17.587], [2.152, 2.691, 9.857], [3.611, 1.467, 6.075], [2.461, 5.691, 5.562], [5.164, 4.478, 11.136], [8.666, 0.412, 7.673], [0.048, 4.012, 12.907], [1.766, 6.825, 7.809], [3.513, 2.047, 10.493], [6.324, 6.992, 7.748], [8.283, 4.741, 10.129], [4.568, 4.953, 14.098], [6.371, 1.542, 8.543], [6.106, 6.777, 6.142], [5.162, 8.007, 12.171], [8.414, 3.063, 7.821], [5.112, 5.533, 5.739], [1.861, 8.177, 11.124], [1.471, 6.856, 6.2], [6.549, 8.042, 10.013], [8.494, 1.653, 9.991], [4.819, 0.511, 5.399], [3.188, 4.501, 14.887], [8.879, 8.308, 7.079], [5.327, 0.706, 13.488], [3.632, 4.993, 7.786], [3.628, 3.132, 5.753], [9.01, 7.816, 14.411], [3.358, 1.9, 12.079], [6.652, 7.824, 11.608], [4.994, 6.437, 14.552], [1.202, 9.896, 6.145], [1.726, 8.403, 5.666], [7.86, 4.9, 11.657], [1.096, 9.805, 7.75], [4.09, 7.516, 8.829], [7.354, 10.024, 5.666], [6.577, 3.879, 11.738], [4.588, 3.251, 10.293], [1.347, 4.113, 10.04], [10.402, 6.494, 5.932], [3.516, 9.42, 22.032], [8.772, 9.416, 22.045], [4.662, 0.667, 22.466], [10.01, 1.002, 17.212], [0.056, 5.761, 16.368], [-0.264, 2.415, 20.648], [0.656, 0.406, 15.576], [4.988, 5.919, 20.648], [4.658, 4.17, 22.462], [8.518, 0.641, 18.617], [3.512, 5.917, 22.032], [7.518, 2.416, 20.462], [4.682, 10.144, 17.634], [0.853, 0.667, 20.93], [5.878, 1.712, 16.386], [6.388, 0.139, 15.14], [8.959, 4.452, 12.71], [7.296, 5.826, 18.26], [-0.261, 9.417, 20.649], [7.513, 5.919, 20.461], [8.48, 2.388, 16.703], [3.559, 3.663, 17.573], [5.526, 3.79, 14.696], [0.848, 7.666, 20.926], [4.157, 2.759, 15.976], [2.025, 2.509, 18.295], [2.691, 6.313, 17.159], [2.222, 0.672, 22.405], [-0.001, 9.147, 15.136], [9.915, 7.662, 22.46], [-0.102, 5.87, 18.322], [4.658, 7.668, 22.463], [8.876, 7.268, 18.356], [5.879, 0.757, 18.856], [7.476, 0.668, 22.423], [4.276, 8.272, 13.913], [3.513, 2.417, 22.034], [0.838, 0.875, 18.72], [2.261, 5.914, 20.443], [8.26, 10.341, 14.334], [0.849, 4.165, 20.927], [2.267, 9.428, 20.445], [3.362, 1.121, 17.257], [4.993, 9.42, 20.653], [7.224, 2.227, 18.3], [1.487, 8.206, 16.113], [2.218, 4.169, 22.401], [8.77, 2.413, 22.044], [-0.267, 5.914, 20.644], [6.388, 7.693, 18.754], [7.473, 7.668, 22.418], [6.104, 4.168, 20.944], [9.915, 4.164, 22.462], [0.773, 2.656, 16.75], [2.266, 2.415, 20.444], [8.921, 4.577, 18.369], [2.219, 7.669, 22.395], [7.392, 5.676, 16.29], [7.973, 9.109, 18.366], [9.402, 9.508, 16.85], [8.767, 5.914, 22.043], [3.381, 8.752, 17.993], [7.472, 4.167, 22.418], [7.522, 9.425, 20.462], [1.808, 5.985, 15.277], [9.919, 0.664, 22.465], [1.132, 4.282, 18.854], [6.108, 0.669, 20.947], [6.61, 9.642, 16.918], [4.992, 2.418, 20.654], [6.103, 7.668, 20.944], [6.465, 8.598, 14.402], [1.516, 8.698, 9.207], [0.861, 4.418, 11.541], [1.997, 6.542, 11.953], [3.105, 5.254, 18.674], [1.073, 2.071, 14.809], [0.608, 5.075, 13.968], [7.109, 2.007, 11.087], [9.005, 6.175, 15.352], [6.311, 4.054, 18.725], [2.585, 7.201, 13.875], [6.454, 7.002, 15.5], [1.203, 0.223, 10.981], [7.179, 3.903, 15.608], [2.539, 0.148, 15.802], [-0.1, 1.052, 12.094], [9.761, 3.808, 16.701], [0.679, 0.584, 9.161], [1.033, 7.626, 18.718]]}, "run_times": ["melt and quench of 2 cells with the learned potential PET-MAD, 64 runs (162 atoms): 2,382 to 5,534 s each on 4 vCPUs (AMD EPYC, Intel Xeon).", "r²SCAN relaxation, 125 runs (162 atoms): 84 to 815 s each on 16 vCPUs (AMD EPYC, Intel Xeon).", "HSE06 single point, 4 runs (162 atoms): 413 to 590 s each on 16 vCPUs (AMD EPYC)."]}